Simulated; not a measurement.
{"formula": "Zr2Ni7", "space_group": "C2/m", "property": "Bader charges", "method": {"name": "r²SCAN, with Bader's analysis of the density", "program": "our DFT code", "known_error": "In our tests on over 100 crystals, our DFT code's and VASP's mean charges of an element differed by 0.01 e in the median, and by about 0.3 e at most, in perchlorates, where our DFT code's match a calculation with all the electrons."}, "notes": ["Sites are numbered by element in the order of the structure's list, and are given only where an element's atoms differ by 0.05 e or more.", "A Bader charge is not an oxidation state: in a salt it's usually smaller, and in an alloy it also counts how the atoms share the space.", "Our own script averages the atoms' charges, and gives any maximum of the density on a bond between two like atoms of a non-metal or metalloid to those atoms.", "Electrons between the atoms, as in an electride, count as an atom's unless the density has a maximum there."], "structure": {"cell": {"a": 4.648, "b": 8.157, "c": 6.241, "beta": 106.03}, "sites": [["Zr", "4i", 0.3917, 0, 0.7277], ["Ni", "2a", 0, 0, 0], ["Ni", "4e", 0.25, 0.25, 0], ["Ni", "8j", 0.1269, 0.1663, 0.3434]], "relaxed_in": "r²SCAN", "starting_structure": "a calculated one from the Materials Project"}, "values": {"mean_charges_e": {"Zr": 1.63, "Ni": -0.47}, "charges_of_unlike_sites_e": {"Ni1": -0.44, "Ni2": -0.42, "Ni3": -0.49}, "mean_basin_volumes_Å3": {"Zr": 12.9, "Ni": 12.6}}, "ground_state": {"method": "r²SCAN", "program": "our DFT code", "energy_above_hull_meV_per_atom": 0, "magnetic_order": "none"}, "run_times": {"this_property": ["Our DFT code, r²SCAN single point with Bader charges (9 atoms, 756 k-points): 20 s on 16 vCPUs (AMD EPYC)."]}}